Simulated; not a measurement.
{"material": "Cu(001) on Al₂O₃(01−12) (corundum structure)", "family": "metal films on oxides and halides", "design": {"metal": "Cu(001)", "substrate": "Al2O3(01-12)"}, "interface": "Cu(001) on Al₂O₃(01−12) (corundum structure)", "metal_structure": "fcc", "model": "A clean film on a clean face, at 0 K. It is strained to a common cell with at least six of its atoms to a layer, and never to a smaller one or a multiple of that, even where the two lattices match, so it usually meets the face at many different sites. The work of adhesion is the work to part them, or twice the metal's surface energy if that is less. The contact angle follows from it by the Young–Dupré equation.", "method": "r²SCAN+rVV10 with PAW at 450 eV, in the DFT code. The learned potential PET-MAD searched for the face's reconstruction and the film's placing, and DFT relaxed the lowest that it found, with the ceramic's lower half held and the film's outer layers rigid. There is no dipole correction. Each material's crystal and surface energy, and an insulator's band edges, were calculated once beforehand, and aren't among this design's timed runs.", "check_against_measurements": {"summary": "The work of adhesion was compared with published wetting, mostly read at second hand (Harding 1970, Ogino 1973, Li 1992, Gladkikh 2015, and others). Nearly all is of liquid drops, whose works were divided by 0.78, the median ratio of the liquids' measured tensions to the calculated surface energies. On 46 pairs, changes were 0.73 J/m² off, against 0.84 for predicting none, but changes of substrate alone were no better than predicting none, and Fe, Co and Ni on silica came out about 1 J/m² too low. So the least change is supported only for a change of metal. A single contact angle, fitted to all pairs, does better, at 0.60. Pairs that reacted in the laboratory were left out, though some are allowed here, such as Ti on MgO. The angle was not scored, and the height and the barrier are unchecked. Three pairs that were found later, on Y₂O₃ and BaTiO₃, were missed by 0.4 to 0.6 J/m², and leave those figures nearly as they are. Only 16 of the listed crystals were compared, so the rest are unchecked, as are films of Sb, Bi and compounds.", "properties": {"work of adhesion": {"bar": "missed, with an error in a change of 0.73 J/m² where at most 0.45 was allowed, and 73% of signs right where 80% were needed", "least_change_taken_as_resolved": "0.8 J/m²"}}, "failed": {"a work of adhesion's change between two substrates": "an error in a change of 0.68 J/m², against a bar of 0.45 and 0.60 for predicting no change"}}, "work_of_adhesion_J_per_m2": 1.16, "work_to_part_J_per_m2": 1.16, "work_to_part_before_sides_relax_J_per_m2": 1.44, "work_to_part_by_PET_MAD_J_per_m2": 0.77, "given_back_as_sides_relax_J_per_m2": {"film": 0.08, "ceramic": 0.2}, "contact_angle_degrees": 115, "metal_surface_energy_J_per_m2": 2.02, "ceramic_surface_energy_mean_of_both_faces_J_per_m2": 2.17, "first_layer_above_highest_ceramic_atom_angstrom": 2.03, "first_layer_to_nearest_ceramic_atom": {"Cu–O": {"least_angstrom": 2.06, "mean_angstrom": 2.52, "film_atoms": 15, "film_atoms_near_the_least": 7, "near_means_within_angstrom": 0.35}, "Cu–Al": {"least_angstrom": 2.55, "mean_angstrom": 2.76, "film_atoms": 15, "film_atoms_near_the_least": 12, "near_means_within_angstrom": 0.35}}, "in_the_top_angstrom_of_a_cell_of_the_bare_face": "4 O and 2 Al", "area_angstrom2": 97.3, "film_principal_strains": [0.0425, -0.0182], "angle_as_laid_between_film_shortest_in_plane_bond_and_face_shortest_repeat_degrees": 15.1, "k_mesh": [3, 3, 1], "electron_barrier_with_HSE06_edges_eV": 4.06, "ceramic_HSE06_gap_on_its_mesh_eV": 8.16, "barrier_range_over_the_middle_atoms_eV": 0.17, "barrier_definition": "The bulk's HSE06 conduction edge, lined up on the electrostatic potential at the slab's middle atoms, less the slab's r²SCAN+rVV10 Fermi level. The range is the span of those atoms' line-ups. That span is between single sites of a thin, relaxed slab, and isn't the mean's error. In 173 test designs the innermost atoms alone moved the mean by at most about 0.25 eV.", "bulk_HSE06_and_r2SCAN_edges_seconds_on_16_CPUs": 27, "structure_relaxed_by_PET_MAD": {"cell_angstrom": [[0.0, 10.241, 0.0], [-9.504, -5.12, 0.0], [0.0, 0.0, 27.387]], "elements": ["O", "O", "O", "O", "O", "O", "O", "O", "Al", "Al", "Al", "Al", "Al", "Al", "Al", "Al", "O", "O", "O", "O", "O", "O", "O", "O", "Al", "Al", "Al", "Al", "Al", "Al", "Al", "Al", "O", "O", "O", "O", "O", "O", "O", "O", "O", "O", "O", "O", "O", "O", "O", "O", "Al", "Al", "Al", "Al", "Al", "Al", "Al", "Al", "O", "O", "O", "O", "O", "O", "O", "O", "Al", "Al", "Al", "Al", "Al", "Al", "Al", "Al", "O", "O", "O", "O", "O", "O", "O", "O", "O", "O", "O", "O", "O", "O", "O", "O", "Al", "Al", "Al", "Al", "Al", "Al", "Al", "Al", "O", "O", "O", "O", "O", "O", "O", "O", "Al", "Al", "Al", "Al", "Al", "Al", "Al", "Al", "O", "O", "O", "O", "O", "O", "O", "O", "Cu", "Cu", "Cu", "Cu", "Cu", "Cu", "Cu", "Cu", "Cu", "Cu", "Cu", "Cu", "Cu", "Cu", "Cu", "Cu", "Cu", "Cu", "Cu", "Cu", "Cu", "Cu", "Cu", "Cu", "Cu", "Cu", "Cu", "Cu", "Cu", "Cu", "Cu", "Cu", "Cu", "Cu", "Cu", "Cu", "Cu", "Cu", "Cu", "Cu", "Cu", "Cu", "Cu", "Cu", "Cu", "Cu", "Cu", "Cu", "Cu", "Cu", "Cu", "Cu", "Cu", "Cu", "Cu", "Cu", "Cu", "Cu", "Cu", "Cu"], "positions_angstrom": [[-3.142, 4.013, 5.5], [-3.142, -1.108, 5.5], [-7.894, -1.108, 5.5], [-7.894, 4.013, 5.5], [-3.987, 1.453, 5.5], [-3.987, 6.573, 5.5], [-8.739, -3.668, 5.5], [-8.739, 1.453, 5.5], [-2.511, 0.559, 5.905], [-2.511, 5.68, 5.905], [-7.263, 5.68, 5.905], [-7.263, 0.559, 5.905], [-4.618, 3.12, 5.905], [-4.618, -2.001, 5.905], [-9.37, -2.001, 5.905], [-9.37, 3.12, 5.905], [-0.93, 4.595, 6.42], [-0.93, 9.716, 6.42], [-5.682, -0.525, 6.42], [-5.682, 4.595, 6.42], [-1.447, 2.035, 6.42], [-1.447, 7.155, 6.42], [-6.199, -3.086, 6.42], [-6.199, 2.035, 6.42], [-2.361, 3.477, 7.186], [-2.361, 8.597, 7.186], [-7.113, -1.644, 7.186], [-7.113, 3.477, 7.186], [-4.768, 0.916, 7.186], [-4.768, 6.037, 7.186], [-0.016, 0.916, 7.186], [-0.016, 6.037, 7.186], [-3.11, 0.176, 7.635], [-3.11, 5.297, 7.635], [-7.862, 5.297, 7.635], [-7.862, 0.176, 7.635], [-4.019, 2.736, 7.635], [-4.019, 7.857, 7.635], [-8.772, -2.384, 7.635], [-8.772, 2.736, 7.635], [-0.738, 1.002, 8.912], [-0.738, 6.122, 8.912], [-5.49, 6.122, 8.912], [-5.49, 1.002, 8.912], [-1.639, 3.562, 8.912], [-1.639, 8.683, 8.912], [-6.391, -1.558, 8.912], [-6.391, 3.562, 8.912], [-4.75, 2.791, 9.304], [-4.75, -2.33, 9.304], [-9.502, -2.33, 9.304], [-9.502, 2.791, 9.304], [-2.378, 0.23, 9.304], [-2.378, 5.351, 9.304], [-7.13, 5.351, 9.304], [-7.13, 0.23, 9.304], [-3.296, 1.672, 9.998], [-3.296, 6.793, 9.998], [-8.048, -3.448, 9.998], [-8.048, 1.672, 9.998], [-3.832, 4.233, 9.998], [-3.832, -0.888, 9.998], [-8.584, -0.888, 9.998], [-8.584, 4.233, 9.998], [-4.75, 0.552, 10.698], [-4.751, 5.676, 10.691], [-9.505, -4.565, 10.687], [-9.503, 0.557, 10.695], [-2.379, 3.114, 10.687], [-2.378, 8.234, 10.694], [-7.129, -2.002, 10.698], [-7.125, 3.115, 10.695], [-0.732, 2.351, 11.073], [-0.733, 7.468, 11.079], [-5.486, -2.773, 11.084], [-5.484, 2.342, 11.085], [-1.644, 4.908, 11.08], [-1.644, -0.218, 11.077], [-6.395, -0.212, 11.086], [-6.392, 4.907, 11.077], [-3.099, 3.169, 12.384], [-3.099, 8.289, 12.4], [-7.844, -1.928, 12.4], [-7.839, 3.2, 12.399], [-4.035, 0.602, 12.404], [-4.037, 5.736, 12.393], [-8.779, -4.484, 12.382], [-8.784, 0.639, 12.395], [-2.39, 4.982, 12.779], [-2.383, -0.149, 12.781], [-7.13, -0.109, 12.796], [-7.139, 4.997, 12.774], [-4.742, 2.406, 12.794], [-4.756, 7.544, 12.793], [0.008, 2.446, 12.769], [0.021, 7.561, 12.776], [-0.94, 3.869, 13.534], [-0.922, 8.979, 13.532], [-5.678, -1.264, 13.575], [-5.677, 3.854, 13.553], [-1.445, 1.29, 13.522], [-1.449, 6.411, 13.554], [-6.207, 6.425, 13.549], [-6.182, 1.314, 13.57], [-2.402, 2.771, 14.152], [-2.417, 7.876, 14.18], [-7.188, -2.328, 14.186], [-7.158, 2.809, 14.204], [-4.689, 0.205, 14.22], [-4.717, 5.319, 14.165], [-9.462, -4.885, 14.138], [-9.477, 0.242, 14.189], [-3.17, 4.434, 14.498], [-3.12, -0.676, 14.534], [-7.909, -0.61, 14.495], [-7.886, 4.532, 14.525], [-3.92, 1.87, 14.529], [-3.978, 7.007, 14.52], [-8.789, -3.161, 14.511], [-8.726, 1.946, 14.498], [-5.516, 11.067, 16.683], [-4.939, 8.747, 16.571], [-4.244, 6.404, 16.527], [-3.565, 14.266, 16.51], [-7.939, 10.203, 16.498], [-7.273, 7.857, 16.736], [-6.668, 5.501, 16.462], [-6.098, 13.39, 16.672], [-10.497, 9.708, 16.64], [-9.905, 7.262, 16.404], [-9.262, 4.839, 16.655], [-8.63, 2.406, 16.509], [-2.98, 11.83, 16.507], [-11.728, 4.27, 16.439], [-11.139, 1.845, 16.658], [-4.466, 12.616, 18.338], [-3.842, 10.216, 18.289], [-3.235, 7.853, 18.295], [-2.632, 5.434, 18.33], [-7.104, 11.87, 18.329], [-6.418, 9.501, 18.368], [-5.731, 7.088, 18.355], [-5.118, 4.749, 18.292], [-9.533, 11.189, 18.326], [-8.955, 8.777, 18.314], [-8.325, 6.386, 18.324], [-7.675, 4.013, 18.326], [-11.475, 8.138, 18.266], [-10.867, 5.778, 18.251], [-10.22, 3.363, 18.318], [-5.454, 11.038, 20.106], [-4.821, 8.648, 20.106], [-4.187, 6.259, 20.106], [-3.553, 14.11, 20.106], [-7.989, 10.355, 20.106], [-7.355, 7.966, 20.106], [-6.722, 5.576, 20.106], [-6.088, 13.428, 20.106], [-10.523, 9.672, 20.106], [-9.89, 7.283, 20.106], [-9.256, 4.893, 20.106], [-8.622, 2.504, 20.106], [-2.92, 11.721, 20.106], [-11.79, 4.211, 20.106], [-11.157, 1.821, 20.106], [-4.504, 12.574, 21.887], [-3.87, 10.185, 21.887], [-3.236, 7.795, 21.887], [-2.603, 5.405, 21.887], [-7.038, 11.891, 21.887], [-6.405, 9.502, 21.887], [-5.771, 7.112, 21.887], [-5.137, 4.723, 21.887], [-9.573, 11.209, 21.887], [-8.939, 8.819, 21.887], [-8.306, 6.43, 21.887], [-7.672, 4.04, 21.887], [-11.474, 8.136, 21.887], [-10.84, 5.747, 21.887], [-10.206, 3.357, 21.887]]}, "structure_relaxed_by_DFT": {"cell_angstrom": [[0.0, 10.241, 0.0], [-9.504, -5.12, 0.0], [0.0, 0.0, 27.387]], "elements": ["O", "O", "O", "O", "O", "O", "O", "O", "Al", "Al", "Al", "Al", "Al", "Al", "Al", "Al", "O", "O", "O", "O", "O", "O", "O", "O", "Al", "Al", "Al", "Al", "Al", "Al", "Al", "Al", "O", "O", "O", "O", "O", "O", "O", "O", "O", "O", "O", "O", "O", "O", "O", "O", "Al", "Al", "Al", "Al", "Al", "Al", "Al", "Al", "O", "O", "O", "O", "O", "O", "O", "O", "Al", "Al", "Al", "Al", "Al", "Al", "Al", "Al", "O", "O", "O", "O", "O", "O", "O", "O", "O", "O", "O", "O", "O", "O", "O", "O", "Al", "Al", "Al", "Al", "Al", "Al", "Al", "Al", "O", "O", "O", "O", "O", "O", "O", "O", "Al", "Al", "Al", "Al", "Al", "Al", "Al", "Al", "O", "O", "O", "O", "O", "O", "O", "O", "Cu", "Cu", "Cu", "Cu", "Cu", "Cu", "Cu", "Cu", "Cu", "Cu", "Cu", "Cu", "Cu", "Cu", "Cu", "Cu", "Cu", "Cu", "Cu", "Cu", "Cu", "Cu", "Cu", "Cu", "Cu", "Cu", "Cu", "Cu", "Cu", "Cu", "Cu", "Cu", "Cu", "Cu", "Cu", "Cu", "Cu", "Cu", "Cu", "Cu", "Cu", "Cu", "Cu", "Cu", "Cu", "Cu", "Cu", "Cu", "Cu", "Cu", "Cu", "Cu", "Cu", "Cu", "Cu", "Cu", "Cu", "Cu", "Cu", "Cu"], "positions_angstrom": [[-3.142, 4.013, 5.5], [-3.142, -1.108, 5.5], [-7.894, -1.108, 5.5], [-7.894, 4.013, 5.5], [-3.987, 1.453, 5.5], [-3.987, 6.573, 5.5], [-8.739, -3.668, 5.5], [-8.739, 1.453, 5.5], [-2.511, 0.559, 5.905], [-2.511, 5.68, 5.905], [-7.263, 5.68, 5.905], [-7.263, 0.559, 5.905], [-4.618, 3.12, 5.905], [-4.618, -2.001, 5.905], [-9.37, -2.001, 5.905], [-9.37, 3.12, 5.905], [-0.93, 4.595, 6.42], [-0.93, 9.716, 6.42], [-5.682, -0.525, 6.42], [-5.682, 4.595, 6.42], [-1.447, 2.035, 6.42], [-1.447, 7.155, 6.42], [-6.199, -3.086, 6.42], [-6.199, 2.035, 6.42], [-2.361, 3.477, 7.186], [-2.361, 8.597, 7.186], [-7.113, -1.644, 7.186], [-7.113, 3.477, 7.186], [-4.768, 0.916, 7.186], [-4.768, 6.037, 7.186], [-0.016, 0.916, 7.186], [-0.016, 6.037, 7.186], [-3.11, 0.176, 7.635], [-3.11, 5.297, 7.635], [-7.862, 5.297, 7.635], [-7.862, 0.176, 7.635], [-4.019, 2.736, 7.635], [-4.019, 7.857, 7.635], [-8.772, -2.384, 7.635], [-8.772, 2.736, 7.635], [-0.738, 1.002, 8.912], [-0.738, 6.122, 8.912], [-5.49, 6.122, 8.912], [-5.49, 1.002, 8.912], [-1.639, 3.562, 8.912], [-1.639, 8.683, 8.912], [-6.391, -1.558, 8.912], [-6.391, 3.562, 8.912], [-4.75, 2.791, 9.304], [-4.75, -2.33, 9.304], [-9.502, -2.33, 9.304], [-9.502, 2.791, 9.304], [-2.378, 0.23, 9.304], [-2.378, 5.351, 9.304], [-7.13, 5.351, 9.304], [-7.13, 0.23, 9.304], [-3.296, 1.672, 9.998], [-3.296, 6.793, 9.998], [-8.048, -3.448, 9.998], [-8.048, 1.672, 9.998], [-3.832, 4.233, 9.998], [-3.832, -0.888, 9.998], [-8.584, -0.888, 9.998], [-8.584, 4.233, 9.998], [-4.75, 0.55, 10.7], [-4.752, 5.674, 10.69], [-9.507, -4.567, 10.688], [-9.503, 0.556, 10.696], [-2.379, 3.112, 10.688], [-2.379, 8.233, 10.696], [-7.13, -2.003, 10.699], [-7.124, 3.112, 10.695], [-0.733, 2.349, 11.064], [-0.734, 7.465, 11.071], [-5.486, -2.776, 11.073], [-5.482, 2.338, 11.076], [-1.644, 4.906, 11.071], [-1.646, -0.22, 11.068], [-6.396, -0.214, 11.077], [-6.392, 4.905, 11.068], [-3.099, 3.169, 12.37], [-3.102, 8.287, 12.389], [-7.849, -1.927, 12.387], [-7.842, 3.194, 12.378], [-4.031, 0.599, 12.392], [-4.033, 5.733, 12.376], [-8.779, -4.484, 12.368], [-8.782, 0.637, 12.382], [-2.385, 4.98, 12.776], [-2.38, -0.152, 12.782], [-7.128, -0.115, 12.792], [-7.142, 4.993, 12.77], [-4.738, 2.397, 12.792], [-4.757, 7.543, 12.786], [0.006, 2.44, 12.766], [0.017, 7.561, 12.773], [-0.939, 3.871, 13.52], [-0.921, 8.984, 13.51], [-5.679, -1.264, 13.551], [-5.674, 3.848, 13.529], [-1.446, 1.295, 13.501], [-1.45, 6.414, 13.539], [-6.207, 6.424, 13.522], [-6.183, 1.31, 13.551], [-2.408, 2.772, 14.124], [-2.424, 7.877, 14.169], [-7.192, -2.329, 14.167], [-7.164, 2.808, 14.17], [-4.688, 0.201, 14.21], [-4.715, 5.318, 14.125], [-9.453, -4.885, 14.125], [-9.47, 0.242, 14.164], [-3.171, 4.442, 14.477], [-3.113, -0.667, 14.514], [-7.905, -0.603, 14.481], [-7.877, 4.534, 14.489], [-3.926, 1.88, 14.508], [-3.989, 7.012, 14.497], [-8.79, -3.157, 14.489], [-8.728, 1.954, 14.479], [-5.508, 11.08, 16.655], [-4.955, 8.751, 16.559], [-4.241, 6.409, 16.489], [-3.544, 14.257, 16.474], [-7.931, 10.226, 16.465], [-7.29, 7.876, 16.714], [-6.686, 5.527, 16.465], [-6.091, 13.413, 16.638], [-10.498, 9.694, 16.601], [-9.887, 7.259, 16.388], [-9.278, 4.851, 16.639], [-8.65, 2.433, 16.476], [-2.966, 11.802, 16.475], [-11.736, 4.24, 16.434], [-11.142, 1.827, 16.62], [-4.461, 12.62, 18.288], [-3.851, 10.216, 18.25], [-3.243, 7.845, 18.247], [-2.634, 5.435, 18.285], [-7.105, 11.886, 18.272], [-6.428, 9.514, 18.329], [-5.74, 7.095, 18.306], [-5.104, 4.756, 18.233], [-9.536, 11.185, 18.27], [-8.954, 8.789, 18.274], [-8.325, 6.396, 18.288], [-7.684, 4.02, 18.28], [-11.48, 8.138, 18.214], [-10.876, 5.778, 18.218], [-10.223, 3.357, 18.277], [-5.458, 11.043, 20.029], [-4.825, 8.654, 20.029], [-4.191, 6.264, 20.029], [-3.557, 14.116, 20.029], [-7.993, 10.361, 20.029], [-7.359, 7.971, 20.029], [-6.726, 5.582, 20.029], [-6.092, 13.433, 20.029], [-10.527, 9.678, 20.029], [-9.894, 7.288, 20.029], [-9.26, 4.899, 20.029], [-8.626, 2.509, 20.029], [-2.924, 11.726, 20.029], [-11.794, 4.216, 20.029], [-11.161, 1.826, 20.029], [-4.508, 12.58, 21.809], [-3.874, 10.19, 21.809], [-3.24, 7.8, 21.809], [-2.607, 5.411, 21.809], [-7.042, 11.897, 21.809], [-6.409, 9.507, 21.809], [-5.775, 7.118, 21.809], [-5.141, 4.728, 21.809], [-9.577, 11.214, 21.809], [-8.943, 8.825, 21.809], [-8.31, 6.435, 21.809], [-7.676, 4.045, 21.809], [-11.478, 8.142, 21.809], [-10.844, 5.752, 21.809], [-10.21, 3.363, 21.809]]}, "run_times": ["search of a film's placings with PET-MAD (180 atoms): 164 s on 16 vCPUs (AMD EPYC).", "r²SCAN+rVV10 relaxation of a slab, 5 runs (60 to 180 atoms): 75 to 466 s each on 16 vCPUs (AMD EPYC).", "r²SCAN+rVV10 levels of a slab (180 atoms): 209 s on 16 vCPUs (AMD EPYC)."]}